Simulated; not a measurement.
{"formula": "Ti3O5(OH)2", "space_group": "C2/m", "property": "relaxed structure and ground state", "method": {"name": "r²SCAN", "program": "VASP 6.6.1", "in_general": "The crystal is relaxed with density functional theory in VASP, a plane-wave PAW code, using r²SCAN, a meta-GGA functional, with spin. DFT starts from a learned potential's guess (PET-MAD or PET-OMat) where that lies near the starting structure, and from the starting structure too where the guess goes far. A few collinear magnetic orders are tried wherever a moment survives, and the relaxation keeps the starting symmetry unless such an order lowers it. All this is at 0 K, for perfectly ordered crystals, without zero-point energy, spin–orbit coupling, a Hubbard U or long-range dispersion forces. VASP gives the energies, forces and stresses, and our own optimiser moves the atoms and the cell, with the stress corrected for the finite cutoff."}, "structure": {"cell": {"a": 16.001, "b": 3.733, "c": 9.429, "beta": 98.82}, "sites": [["Ti", "4i", 0.1244, 0, 0.3472], ["Ti", "4i", 0.1745, 0, 0.0151], ["Ti", "4i", 0.2289, 0, 0.7153], ["O", "4i", 0.0159, 0, 0.3553], ["O", "4i", 0.0804, 0, 0.1144], ["O", "4i", 0.1345, 0, 0.8304], ["O", "4i", 0.1704, 0, 0.5437], ["O", "4i", 0.2394, 0, 0.2449], ["O", "4i", 0.2931, 0, 0.9555], ["O", "4i", 0.3457, 0, 0.6708], ["H", "4i", 0.0196, 0, 0.1016], ["H", "4i", 0.0415, 0, 0.698]], "relaxed_in": "r²SCAN", "starting_structure": "a calculated one from the Materials Project", "before_relaxation": {"space_group": "C2/m", "cell": {"a": 16.74, "b": 3.778, "c": 9.507, "beta": 100.28}, "sites": [["Ti", "4i", 0.1271, 0, 0.3397], ["Ti", "4i", 0.1771, 0, 0.007], ["Ti", "4i", 0.2311, 0, 0.7113], ["O", "4i", 0.0217, 0, 0.3448], ["O", "4i", 0.0868, 0, 0.1059], ["O", "4i", 0.1393, 0, 0.8204], ["O", "4i", 0.1746, 0, 0.5368], ["O", "4i", 0.2386, 0, 0.2476], ["O", "4i", 0.2925, 0, 0.9601], ["O", "4i", 0.3452, 0, 0.6755], ["H", "4i", 0.0282, 0, 0.0948], ["H", "4i", 0.037, 0, 0.6942]]}}, "values": {"volume_Å3_per_atom": 11.6, "density_g_per_cm3": 3.07, "formation_energy_eV_per_atom": -2.693, "cohesive_energy_eV_per_atom": 5.89, "band_gap_eV": 3.55, "least_direct_gap_eV": 3.61, "magnetic_order": "none"}, "notes_on_the_results": {"notes": ["Relaxed Ti₃O₅(OH)₂: space group C2/m, 24 atoms in the primitive cell, 11.60 Å³ per atom, 3.07 g/cm³", "Neighbours: Ti1 has 6 O (4 at 1.75 to 1.94 and 2 at 2.20 Å) [TiO₆ octahedron, uneven bonds, angles 74 to 105°]. Ti2 has 6 O at 1.76 to 2.25 Å [TiO₆ octahedron, uneven bonds, angles 78 to 107°]. Ti3 has 6 O (1 at 1.74, 4 at 1.96 to 1.99 and 1 at 2.34 Å) [TiO₆ octahedron, uneven bonds, angles 74 to 105°]. O1 has 1 H at 0.98 Å and 1 Ti at 1.75 Å. O2 has 1 H at 0.96 Å and 2 Ti at 1.89 and 2.20 Å (Ti–O–Ti 110°). O3 has 2 Ti at 1.76 and 1.99 Å (110° apart). O4 has 2 Ti at 1.74 and 1.89 Å (171° apart). O5 has 4 Ti (2 at 1.96, 1 at 2.20 and 1 at 2.25 Å, the nearest two 145° apart). O6 has 4 Ti (2 at 1.95, 1 at 2.06 and 1 at 2.34 Å). O7 has 3 Ti (2 at 1.94 and 1 at 1.98 Å). H1 has 1 O at 0.96 Å, and faces 1 O at 2.39 Å (O–H···O 130°). H2 has 1 O at 0.98 Å, and faces 1 O at 1.79 Å (O–H···O 167°). The shortest Ti–Ti distance is 3.08 Å.", "The strongest bonds, judged by their lengths, form layers, and the shortest contact between those is O–H at 1.79 Å. Between atoms other than H it is O–O at 2.75 Å.", "DFT ends in this structure both from the starting structure and from a learned potential's guess.", "Formation energy: −2.693 eV per atom, from ω-Ti (space group P6/mmm, lower in r²SCAN than its usual form), O₂ molecules and H₂ molecules.", "Magnetism: no moments survive from a start with parallel spins.", "Band gap (r²SCAN): 3.55 eV, indirect, from a point near k = (0.23, 0.17, 0.27) to the zone-boundary point k = (1, 0, 0). The least direct gap is 3.61 eV, at a point near k = (0.23, 0, 0.27). Here k is in the reciprocal axes of the conventional cell."]}, "run_times": {"this_calculation": ["VASP, r²SCAN single point, 2 runs (24 atoms, 25 k-points, spin-polarised, light settings): 9.3 to 10 min each on 4 vCPUs (AMD EPYC).", "The learned potential PET-OMat, finite-difference Hessian to precondition DFT's relaxation, 3 runs (24 atoms): 11 to 12 s each on 4 vCPUs, summing to 34 s.", "VASP, r²SCAN relaxation, 3 runs (24 atoms): from 7.5 min (15 k-points, 6 steps) to 13 min (25 k-points, 6 steps) on 16 vCPUs (AMD EPYC), summing to 29 min.", "VASP, r²SCAN single point with band energies (24 atoms, 36 k-points, bands at 128 k-points): 12 min on 16 vCPUs (AMD EPYC).", "Together these used 12 vCPU-hours."]}}